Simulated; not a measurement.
{"formula": "C18H10O4", "space_group": "P-1", "property": "spin–orbit splittings at the band edges", "method": {"name": "r²SCAN with spin–orbit coupling", "program": "dft", "known_error": "In our tests on 11 semiconductors with no atom heavier than tellurium, r²SCAN's split-off energies were typically 5% under the measured ones (in Carrier and Wei, arXiv:cond-mat/0403409), while its gaps are usually too narrow, and its spin splittings have had only one test against measurement (Sakano et al., arXiv:1205.3005)."}, "notes": ["The bands, and so the gap, were made self-consistent with spin–orbit coupling, with no atom moved.", "The crystal has an inversion, which with time reversal keeps every level twofold, so no band's spins are split.", "Coordinates of k are in the reciprocal axes of the conventional cell."], "caution": "The crystal's structure or ground state is in some doubt; see the notes after the results.", "values": {"r²SCAN_gap_without_the_coupling_eV": 1.47, "r²SCAN_gap_with_the_coupling_eV": 1.47, "valence_top_at": "zone-boundary point k = (0, 0, 0.5)", "conduction_bottom_at": "zone-boundary point k = (0.5, −0.5, 0.5)", "valence_spin_splitting_meV": 0, "valence_spin_splitting_coefficient_α_eV_Å": 0, "conduction_spin_splitting_meV": 0, "conduction_spin_splitting_coefficient_α_eV_Å": 0}, "structure": {"cell": {"a": 6.803, "b": 6.994, "c": 7.582, "alpha": 110.78, "beta": 94.21, "gamma": 110.38}, "sites": [["C", "2i", 0.0418, 0.0368, 0.1002], ["C", "2i", 0.129, 0.2542, 0.2263], ["C", "2i", 0.2086, 0.3564, 0.4332], ["C", "2i", 0.2311, 0.2694, 0.5691], ["C", "2i", 0.2328, 0.627, 0.3192], ["C", "2i", 0.2668, 0.586, 0.492], ["C", "2i", 0.3048, 0.4177, 0.7625], ["C", "2i", 0.3423, 0.7348, 0.685], ["C", "2i", 0.3573, 0.6469, 0.8209], ["H", "2i", 0.0415, 0.9156, 0.1582], ["H", "2i", 0.1962, 0.0935, 0.5252], ["H", "2i", 0.3212, 0.3555, 0.8724], ["H", "2i", 0.3889, 0.9121, 0.7257], ["H", "2i", 0.4077, 0.7547, 0.9741], ["O", "2i", 0.146, 0.4203, 0.1626], ["O", "2i", 0.2683, 0.7967, 0.2959]], "relaxed_in": "r²SCAN+rVV10", "starting_structure": "a measured one from the Crystallography Open Database"}, "ground_state": {"method": "r²SCAN+rVV10", "program": "dft", "energy_above_hull_meV_per_atom": 237, "magnetic_order": "none"}, "notes_on_the_results": {"notes": ["Without the coupling, neither edge is a threefold level that lies clear of the other bands, so no split-off energy is given.", "The remaining notes are on the crystal's structure and ground state.", "Its volume ends 5% smaller than in the measured structure from which it began. The calculation leaves out thermal and zero-point expansion.", "In our tests on crystals of molecules, so narrow a gap in r²SCAN+rVV10 was typically 25 to 40% narrower than HSE06's, which may itself be too narrow."]}, "run_times": {"this_property": ["r²SCAN single point, 2 runs (32 atoms): 5 s (36 k-points) and 14 s (150 k-points) on 16 vCPUs (AMD EPYC).", "r²SCAN single point with band energies, 2 runs (32 atoms, 36 k-points): 7 s (bands at 30 k-points) and 10 s (bands at 125 k-points) on 16 vCPUs (AMD EPYC).", "r²SCAN+SOC single point with band energies (32 atoms, 36 k-points, with a search for the band edges over many further k-points): 12 s on 16 vCPUs (AMD EPYC).", "Together these used 13 vCPU-minutes."]}}